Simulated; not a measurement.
{"formula": "ZnWO4", "space_group": "P2/c", "property": "relaxed structure and ground state", "method": {"name": "PBEsol", "program": "dft", "in_general": "The crystal is relaxed with density functional theory in a plane-wave PAW code, using PBEsol, a GGA functional, with spin. DFT starts from a learned potential's guess (PET-MAD or PET-OMat) where that lies near the starting structure, and from the starting structure too where the guess goes far. A few collinear magnetic orders are tried wherever a moment survives, and the relaxation keeps the starting symmetry unless such an order lowers it. All this is at 0 K, for perfectly ordered crystals, without zero-point energy, spin–orbit coupling, a Hubbard U or long-range dispersion forces."}, "structure": {"cell": {"a": 4.665, "b": 5.715, "c": 4.908, "beta": 90.59}, "sites": [["Zn", "2e", 0, 0.1779, 0.25], ["W", "2f", 0.5, 0.6814, 0.25], ["O", "4g", 0.2426, 0.1239, 0.597], ["O", "4g", 0.283, 0.3943, 0.0652]], "relaxed_in": "PBEsol", "starting_structure": "a measured one from the Crystallography Open Database", "before_relaxation": {"space_group": "P2/c", "cell": {"a": 4.699, "b": 5.729, "c": 4.937, "beta": 90.61}, "sites": [["Zn", "2e", 0, 0.184, 0.25], ["W", "2f", 0.5, 0.6826, 0.25], ["O", "4g", 0.2435, 0.1223, 0.6004], ["O", "4g", 0.2831, 0.3949, 0.0637]]}}, "values": {"volume_Å3_per_atom": 10.9, "density_g_per_cm3": 7.95, "formation_energy_eV_per_atom": -1.989, "band_gap_eV": 2.85, "least_direct_gap_eV": 2.89, "magnetic_order": "none"}, "measured": ["Measured at 293 K: a = 4.699 Å, b = 5.729 Å, c = 4.937 Å and β = 90.61° (Acta Chemica Scandinavica, 1999; COD 1520641). The relaxed volume is 1.6% smaller. In the measured cell, the relaxed fractional coordinates put every atom within 0.04 Å of its measured place."], "notes_on_the_results": {"notes": ["Relaxed ZnWO₄: space group P2/c, 12 atoms in the primitive cell, 10.90 Å³ per atom, 7.95 g/cm³", "Neighbours: Zn has 6 O (2 at 2.03, 2 at 2.06 and 2 at 2.20 Å) [ZnO₆ octahedron, angles 77 to 105°]. W has 6 O (2 at 1.80, 2 at 1.91 and 2 at 2.13 Å) [WO₆ octahedron, uneven bonds, angles 75 to 103°]. O1 has 1 W at 1.80 Å and 2 Zn at 2.06 and 2.20 Å. O2 has 2 W at 1.91 and 2.13 Å and 1 Zn at 2.03 Å. The shortest Zn–Zn distance is 3.19 Å, W–W 3.21 Å and Zn–W 3.46 Å.", "Formation energy: −1.989 eV per atom, from hcp Zn (space group P6_3/mmc), bcc W (space group Im-3m) and O₂ molecules.", "Magnetism: no moments survive from a start with parallel spins.", "Band gap (PBEsol): 2.85 eV, indirect, from a point near k = (0.23, 0.5, 0.39) to the zone-boundary point k = (0, 0.5, 0). The least direct gap is 2.89 eV, at the zone-boundary point k = (0, 0.5, 0). Here k is in the reciprocal axes of the conventional cell."]}, "run_times": {"this_calculation": ["PBEsol single point, 2 runs (12 atoms): 7 s (300 k-points) and 9 s (72 k-points, spin-polarised) on 4 vCPUs (Intel Xeon).", "PBEsol relaxation (12 atoms, 72 k-points, 7 steps): 19 s on 4 vCPUs (Intel Xeon).", "PBEsol single point with band energies, 2 runs (12 atoms, 72 k-points): 4 s (bands at 32 k-points) and 12 s (bands at 164 k-points) on 4 vCPUs (Intel Xeon).", "Together these used 3.4 vCPU-minutes."]}}